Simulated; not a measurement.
{"formula": "K3OI", "space_group": "Pm-3m", "property": "point defect", "of": {"defect": "interstitial H"}, "method": {"name": "HSE06 supercell at one k-point, with the atoms held where r²SCAN+rVV10 left them after a search in PBEsol, and corrected for its size", "program": "VASP 6.6.1, with our DFT code for the band gap and the permittivities, and pydefect 0.10.1 for the correction", "known_error": "Hydrogen's levels were 0.09 eV from measured ones on average in eight semiconductors."}, "notes": ["Charges from +1 to −1 were calculated, in a supercell of 50 atoms whose images lie 11.7 Å apart. There, at one mean-value k-point, away from Γ, VASP relaxed eleven defect structures with PBEsol, and then, with r²SCAN+rVV10, the best at each charge that the defect held. A relaxation stops, often at its first step in the second functional, once it is predicted to gain under 4 meV more in the first or 8 meV in the second, and that gain is counted. One that runs out of steps may have up to 50 meV left. The size correction (after Kumagai and Oba) uses a static permittivity of 7.8.", "Only its likeliest places were calculated, so a lower one may have been missed. Only the nearest neighbours are listed, so longer bonds may be left out.", "A shallow level's depth isn't the hybrid's own, since the model takes its mass and permittivity from the study in r²SCAN.", "The remaining notes are on the crystal's structure and ground state.", "The gap in r²SCAN+rVV10 is typically 20 to 30% too narrow, by our tests."], "caution": "The crystal's structure or ground state is in some doubt; see the notes after the results.", "structure": {"cell": {"a": 5.25}, "sites": [["K", "3c", 0, 0.5, 0.5], ["O", "1b", 0.5, 0.5, 0.5], ["I", "1a", 0, 0, 0]], "relaxed_in": "r²SCAN+rVV10", "starting_structure": "a measured one from the Crystallography Open Database"}, "values": {"host_band_gap_eV": 2.37, "stable_charges": [1, 0], "transition_levels": [{"charges": "+1/0", "above_valence_band_eV": 2.3, "below_conduction_band_eV": 0.08, "kind": "shallow donor"}]}, "ground_state": {"method": "r²SCAN+rVV10", "program": "our DFT code", "energy_above_hull_meV_per_atom": 0, "magnetic_order": "none"}, "notes_on_the_results": {"notes": ["VASP then ran HSE06 on two of the defect's structures and on the perfect cell, with the atoms held. Those are the states that were stable in r²SCAN or might become so, and the hybrid hasn't tested any other charge. The valence-band top is the perfect cell's highest level, moved by r²SCAN's step from its k-point to the true top, and the gap of 2.4 eV is HSE06's by our DFT code. These values leave out spin–orbit coupling, which hardly changes the ground state's gap.", "As the Fermi level rises through the gap, the defect's charge goes from +1 to 0. (+1/0) is shallow: no deeper state of its electron was found, and a hydrogen-like model with a calculated band mass of 0.35 free-electron masses binds it by roughly 0.077 eV. No negative state was found to be stable in the gap (though −1 misses by only 0.02 eV).", "Counting from the valence-band top, the study from r²SCAN+rVV10's energies, in the same gap, has (+1/−1) at 2.21 eV.", "At a charge of +1, it has 1 O at 0.95 Å.", "The remaining notes are on the crystal's structure and ground state.", "Learned potentials relaxed some other structures of this formula and put them higher, and DFT didn't calculate them, so one may still be lower."]}, "run_times": {"this_property": ["Our DFT code, r²SCAN single point, 2 runs (5 atoms): 5 s (54 k-points) and 5 s (256 k-points) on 4 vCPUs (AMD EPYC).", "Our DFT code, r²SCAN single point with band energies, 2 runs (5 atoms, 54 k-points): 5 s (bands at 2 k-points) and 7 s (bands at 36 k-points) on 4 vCPUs (AMD EPYC).", "Our DFT code, HSE06 single point (5 atoms, 54 k-points): 9 s on 16 vCPUs (AMD EPYC).", "Our DFT code, r²SCAN single point with band energies (5 atoms, 128 k-points, bands at 4 k-points): 6 s on 4 vCPUs (AMD EPYC).", "Our DFT code, r²SCAN DFPT Γ-point phonons, permittivity and Born charges with their ground state (5 atoms, 5×5×5 k-mesh, further k-points of its own for the field's response): 32 s on 4 vCPUs (AMD EPYC).", "pydefect, finite-size charge corrections, 13 runs: 2 to 3 s each on 4 vCPUs (AMD EPYC), summing to 31 s.", "Its runs, timed or not, include those on the perfect crystal, and the semilocal search for the defect's structures."]}}